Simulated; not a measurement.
{"formula": "H3PO4", "space_group": "P2_1/c", "property": "relaxed structure and ground state", "method": {"name": "vdW-DF-cx", "program": "VASP 6.6.1", "in_general": "The crystal is relaxed with density functional theory in VASP, a plane-wave PAW code, using vdW-DF-cx, a nonlocal van der Waals functional, with spin. DFT starts from a learned potential's guess (PET-MAD or PET-OMat) where that lies near the starting structure, and from the starting structure too where the guess goes far. A few collinear magnetic orders are tried wherever a moment survives, and the relaxation keeps the starting symmetry unless such an order lowers it. All this is at 0 K, for perfectly ordered crystals, without zero-point energy, spin–orbit coupling or a Hubbard U. VASP gives the energies, forces and stresses, and our own optimiser moves the atoms and the cell, with the stress corrected for the finite cutoff."}, "structure": {"cell": {"a": 5.82, "b": 4.79, "c": 11.775, "beta": 96.1}, "sites": [["H", "4e", 0.0153, 0.1416, 0.3205], ["H", "4e", 0.2219, 0.0667, 0.942], ["H", "4e", 0.3667, 0.0022, 0.6717], ["P", "4e", 0.2911, 0.6805, 0.8558], ["O", "4e", 0.1754, 0.1123, 0.3679], ["O", "4e", 0.2186, 0.6905, 0.2396], ["O", "4e", 0.2204, 0.6379, 0.4572], ["O", "4e", 0.4431, 0.1398, 0.6204]], "relaxed_in": "vdW-DF-cx", "starting_structure": "a calculated one from the Materials Project", "before_relaxation": {"space_group": "P2_1/c", "cell": {"a": 5.748, "b": 4.732, "c": 11.495, "beta": 95.8}, "sites": [["H", "4e", 0.0158, 0.1349, 0.3232], ["H", "4e", 0.2243, 0.0757, 0.9522], ["H", "4e", 0.3652, 0.0075, 0.6711], ["P", "4e", 0.2914, 0.6886, 0.8609], ["O", "4e", 0.1715, 0.1027, 0.3732], ["O", "4e", 0.2171, 0.6781, 0.2443], ["O", "4e", 0.2274, 0.6299, 0.4655], ["O", "4e", 0.4427, 0.1413, 0.618]]}}, "values": {"volume_Å3_per_atom": 10.2, "density_g_per_cm3": 1.99, "formation_energy_eV_per_atom": -1.545, "band_gap_eV": 6.12, "least_direct_gap_eV": 6.12, "magnetic_order": "none"}, "notes_on_the_results": {"notes": ["Relaxed H₃PO₄: space group P2_1/c, 32 atoms in the primitive cell, 10.20 Å³ per atom, 1.99 g/cm³", "Neighbours: H1 has 1 O at 1.04 Å, and faces 1 O at 1.48 Å (O–H···O 176°). H2 has 1 O at 1.00 Å, and faces 1 O at 1.77 Å (O–H···O 159°). H3 has 1 O at 1.03 Å, and faces 1 O at 1.54 Å (O–H···O 172°). P has 4 O (1 at 1.52, 1 at 1.55 and 2 at 1.57 Å). O1, O3 and O4 have 1 H at 1.00 to 1.04 Å and 1 P at 1.55 to 1.57 Å. O2 has 1 H at 1.48 Å on another atom and 1 P at 1.52 Å.", "The strongest bonds, judged by their lengths, form separate H₃PO₄ groups, and the shortest contact between those is H–O at 1.48 Å. Between atoms other than H it is O–O at 2.53 Å.", "Formation energy: −1.545 eV per atom, from H₂ molecules, black P (space group Cmce; measured enthalpies usually start from red P or else from white P, which lies higher) and O₂ molecules.", "Magnetism: no moments survive from a start with parallel spins.", "Band gap (vdW-DF-cx): 6.12 eV, direct, at Γ."]}, "run_times": {"this_calculation": ["The learned potential PET-MAD, first guess at the structure, which DFT may not use (32 atoms): 15 s on 4 vCPUs (Intel Xeon).", "VASP, vdW-DF-cx single point (32 atoms, 18 k-points, spin-polarised, light settings): 58 s on 32 vCPUs (Intel Xeon).", "The learned potential PET-OMat, finite-difference Hessian to precondition DFT's relaxation, 2 runs (32 atoms): 11 to 12 s each on 4 vCPUs (Intel Xeon).", "VASP, vdW-DF-cx relaxation, 2 runs (32 atoms): 4.6 min (64 k-points, 3 steps) and 6.5 min (18 k-points, 7 steps) on 32 vCPUs.", "VASP, vdW-DF-cx single point with band energies (32 atoms, 32 k-points, bands at 93 k-points): 5.1 min on 32 vCPUs (Intel Xeon).", "Together these used 9.2 vCPU-hours."]}}